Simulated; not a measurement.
{"material": "amorphous Ge₂₂Se₇₈", "family": "infrared chalcogenide glasses", "design": {"base": "Se", "second": "Ge", "second_percent": 22, "third": null, "third_percent": 0, "fourth": null, "fourth_percent": 0}, "nominal_atomic_percent": {"Ge": 22.0, "Se": 78.0}, "method": "A learned potential (a NEP) cooled 6 melts of about 100 atoms (starting temperature 1200 K) at 0.7 K/ps, under 0.3 GPa, and another, PET-MAD, annealed them. r²SCAN+rVV10 then relaxed each glass's atoms and volume at 0 K. The melts were cooled under a load, which was chosen to bring six trial glasses near their measured densities. So fast a quench leaves more disorder than a real glass has, and the composition may really crystallise or unmix. VASP then calculated the cells in r²SCAN+rVV10 at one k-point, without spin. A cell counts as relaxed if no force is over 0.15 eV/Å. A learned potential proposes how the ions follow a strain or a field, and directions in which it slides are pinned. That can leave one cell's modulus a fifth too high. The moduli are Voigt's averages, an upper bound. Neighbours are counted within 0.4 Å of the sum of their covalent radii but not across four-membered rings, and their means are over the atoms. The mean bond length averages each kind of bond's median. The formation energy is from the elements' crystals and molecules, whose runs had their own cutoff and k-meshes, with no correction. The electrons' responses are plain r²SCAN's. The spectrum is of independent electrons on a finer mesh, with the empty bands raised by HSE06's shift. Tauc's line is fitted where α is 100,000 to 400,000 per cm. The index is at 1550 nm, from that spectrum alone. The index leaves out the defects' absorption, below the Tauc gap or under 0.25 eV in r²SCAN. A nearly gapless cell's index can be a fifth from the others'.", "check_against_measurements": {"summary": "Against measurements on chalcogenide films and glasses, this method's mean error, and its root-mean-square error in a change, were: density 3% low and 4% (32 cases, and 1 with no value); Young's modulus 14% low and 20% (32 cases); index 7% high and 11% (18 cases); dielectric constant κ 4% high and 24% (8 cases, and 2 with no value); Tauc gap 22% low and 29% (27 cases). Over amorphous materials of all sorts, they were 1% high and 2% for 50 bond lengths, and 1% high and 13% for 53 coordination numbers. Between like materials the Tauc gap did no better than predicting no change. There were too few cases to judge dielectric constant κ. No formation energy or thermal conductivity was compared.", "properties": {"density": {"bar": "met", "least_change_taken_as_resolved": "10%"}, "Young's modulus": {"bar": "missed, with an error in a change of 20%, against a bar of 13% and 44% for predicting no change", "least_change_taken_as_resolved": "22%"}, "refractive index": {"bar": "missed, with an error in a change of 11%, against a bar of 3.5% and 22% for predicting no change", "least_change_taken_as_resolved": "13%"}, "mean bond length": {"bar": "missed, with an error in a change of 2.7% among films, against a bar of 2% and 22% for predicting no change", "least_change_taken_as_resolved": "4%"}, "mean coordination number": {"bar": "missed, with an error in a change of 13% (15% among films), against a bar of 10% and 69% for predicting no change", "least_change_taken_as_resolved": "17%"}}, "failed": {"Tauc gap, between like materials": "an error in a change of 29%, against a bar of 9% and 24% for predicting no change"}}, "remarks": ["Tauc's line is fitted to the cells' mean r²SCAN spectrum of independent electrons, raised by that much, where α is 100,000 to 400,000 cm⁻¹."], "density_g_per_cm3": {"mean": 4.185, "standard_error": 0.025, "cells": 5}, "youngs_modulus_gpa": {"mean": 13.141, "standard_error": 0.741, "cells": 5}, "refractive_index": {"mean": 2.449, "standard_error": 0.011, "cells": 4}, "static_dielectric_constant": {"mean": 7.597, "standard_error": 0.122, "cells": 4}, "tauc_gap_ev": {"mean": 1.781, "standard_error": 0.049, "cells": 4}, "mean_coordination": {"mean": 2.44, "standard_error": 0.0, "cells": 5}, "mean_bond_length_angstrom": {"mean": 2.375, "standard_error": 0.001, "cells": 5}, "formation_energy_ev_per_atom": {"mean": -0.116, "standard_error": 0.003, "cells": 5}, "reuss_lower_bound_on_youngs_modulus_gpa": 10.688, "neighbours": {"Ge": {"Se": {"number": 4.0, "median_distance_angstrom": 2.383}}, "Se": {"Ge": {"number": 1.128, "median_distance_angstrom": 2.383}, "Se": {"number": 0.872, "median_distance_angstrom": 2.356}}}, "spectrum": {"note": "Near and below the gap it includes the defect states that so fast a quench leaves.", "photon_energy_ev": [0.8, 1.3, 1.8, 2.3, 2.8, 3.3, 3.8, 4.3, 4.8], "epsilon_2": [0.0, 0.0, 0.001, 1.039, 3.373, 5.27, 6.141, 5.715, 5.565]}, "notes_on_the_results": {"remarks": ["Cell 6 gave no relaxation. The relaxation stalled.", "HSE06's highest filled and lowest empty levels at Γ, which may be a defect's, lie 2.00, 2.02, 2.08, 2.09 eV apart in the cells. It puts the six levels on each side of the gap 0.65 eV further apart, on average, than r²SCAN does.", "The cells' own indices are 2.467, 2.419, 2.443, 2.466, and those cells' mean density is 4.180 g/cm³."]}, "run_times": ["melt and quench on a learned NEP in LAMMPS, and an anneal on PET-MAD-S 1.6, 6 runs (100 atoms): 655 to 1,110 s each on 4 vCPUs (AMD EPYC, Intel Xeon).", "r²SCAN+rVV10 relaxation in VASP, 6 runs (100 atoms): 579 to 5,581 s each on 16 vCPUs (AMD EPYC, Intel Xeon).", "r²SCAN response to a field in VASP, 4 runs (100 atoms): 1,027 to 1,499 s each on 16 vCPUs (AMD EPYC, Intel Xeon).", "r²SCAN+rVV10 force constants in VASP, 4 runs (100 atoms): 448 to 564 s each on 16 vCPUs (Intel Xeon).", "r²SCAN+rVV10 elastic constants in VASP, 5 runs (100 atoms): 646 to 881 s each on 16 vCPUs (AMD EPYC, Intel Xeon).", "HSE06 levels in VASP, 4 runs (100 atoms): 151 to 216 s each on 16 vCPUs (AMD EPYC, Intel Xeon).", "r²SCAN optical spectrum in VASP, 4 runs (100 atoms): 406 to 620 s each on 16 vCPUs (AMD EPYC, Intel Xeon)."]}